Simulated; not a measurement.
{"material": "Nb(110) on TaSi₂(11−21) (C40 structure)", "family": "metal films on ceramics with which they would react", "design": {"metal": "Nb(110)", "substrate": "TaSi2(11-21)"}, "interface": "Nb(110) on TaSi₂(11−21) (C40 structure)", "metal_structure": "bcc", "model": "A clean film on a clean face, at 0 K. It is strained to a common cell with at least six of its atoms to a layer, and never to a smaller one or a multiple of that, even where the two lattices match, so it usually meets the face at many different sites. The work of adhesion is the work to part them, or twice the metal's surface energy if that is less. The contact angle follows from it by the Young–Dupré equation.", "method": "r²SCAN+rVV10 with PAW at 450 eV, in the DFT code. The learned potential PET-MAD searched for the face's reconstruction and the film's placing, and DFT relaxed the lowest that it found, with the ceramic's lower half held and the film's outer layers rigid. There is no dipole correction. Each material's crystal and surface energy, and an insulator's band edges, were calculated once beforehand, and aren't among this design's timed runs.", "check_against_measurements": {"summary": "This method failed its check. On 45 pairs that would react, changes in the work of adhesion were 1.3 J/m² from those of liquid drops, mostly read at second hand, where 0.45 was allowed and predicting none gives 0.94. Under half of the large changes had the right sign. The drops' works were divided by 0.78, for temperature. A real drop lies on the products of its reaction, while this film lies on the unreacted crystal. The angle was not scored, and the height and any barrier are unchecked.", "properties": {}}, "work_of_adhesion_J_per_m2": 4.16, "work_to_part_J_per_m2": 4.16, "work_to_part_before_sides_relax_J_per_m2": 4.64, "work_to_part_by_PET_MAD_J_per_m2": 3.75, "given_back_as_sides_relax_J_per_m2": {"film": 0.23, "ceramic": 0.25}, "contact_angle_degrees": 47, "metal_surface_energy_J_per_m2": 2.48, "ceramic_surface_energy_mean_of_both_faces_J_per_m2": 2.35, "first_layer_above_highest_ceramic_atom_angstrom": 2.03, "first_layer_to_nearest_ceramic_atom": {"Nb–Si": {"least_angstrom": 2.48, "mean_angstrom": 2.68, "film_atoms": 15, "film_atoms_near_the_least": 13, "near_means_within_angstrom": 0.35}, "Nb–Ta": {"least_angstrom": 2.6, "mean_angstrom": 3.06, "film_atoms": 15, "film_atoms_near_the_least": 4, "near_means_within_angstrom": 0.35}}, "in_the_top_angstrom_of_a_cell_of_the_bare_face": "6 Si and 3 Ta", "area_angstrom2": 115.2, "film_principal_strains": [0.0114, -0.0114], "angle_as_laid_between_film_shortest_in_plane_bond_and_face_shortest_repeat_degrees": 19.5, "k_mesh": [3, 2, 1], "crystals": ["TaSi₂ is indexed in P6422, with a = 4.767 Å, c = 6.556 Å, as DFT relaxed it. It started from the Crystallography Open Database's entry 1532207, which PET-MAD relaxed first."], "structure_relaxed_by_PET_MAD": {"cell_angstrom": [[8.105, 0.0, 0.0], [-0.304, 14.21, 0.0], [0.0, 0.0, 27.618]], "elements": ["Si", "Si", "Ta", "Ta", "Si", "Si", "Ta", "Ta", "Si", "Si", "Si", "Si", "Si", "Si", "Ta", "Ta", "Si", "Si", "Si", "Si", "Ta", "Ta", "Si", "Si", "Ta", "Ta", "Si", "Si", "Si", "Si", "Si", "Si", "Ta", "Ta", "Si", "Si", "Si", "Si", "Ta", "Ta", "Si", "Si", "Ta", "Ta", "Si", "Si", "Si", "Si", "Si", "Si", "Ta", "Ta", "Si", "Si", "Si", "Si", "Ta", "Ta", "Si", "Si", "Ta", "Ta", "Si", "Si", "Si", "Si", "Si", "Si", "Ta", "Ta", "Si", "Si", "Nb", "Nb", "Nb", "Nb", "Nb", "Nb", "Nb", "Nb", "Nb", "Nb", "Nb", "Nb", "Nb", "Nb", "Nb", "Nb", "Nb", "Nb", "Nb", "Nb", "Nb", "Nb", "Nb", "Nb", "Nb", "Nb", "Nb", "Nb", "Nb", "Nb", "Nb", "Nb", "Nb", "Nb", "Nb", "Nb", "Nb", "Nb", "Nb", "Nb", "Nb", "Nb", "Nb", "Nb", "Nb", "Nb", "Nb", "Nb", "Nb", "Nb", "Nb", "Nb", "Nb", "Nb", "Nb", "Nb", "Nb", "Nb", "Nb", "Nb"], "positions_angstrom": [[6.675, 4.74, 5.5], [2.47, 11.846, 5.5], [0.03, 2.428, 5.718], [3.931, 9.533, 5.718], [1.453, 0.162, 5.658], [5.353, 7.267, 5.658], [1.06, 5.326, 5.982], [4.961, 12.43, 5.982], [3.996, 0.518, 5.812], [7.897, 7.623, 5.812], [2.499, 3.129, 5.872], [6.399, 10.234, 5.872], [5.675, 2.537, 6.167], [1.47, 9.642, 6.167], [4.274, 4.926, 6.389], [0.069, 12.031, 6.389], [7.098, 0.098, 6.205], [2.894, 7.203, 6.205], [1.434, 1.582, 7.733], [5.334, 8.687, 7.733], [6.715, 6.362, 7.795], [2.51, 13.466, 7.795], [-0.016, 4.035, 7.862], [3.884, 11.14, 7.862], [3.928, 2.273, 8.046], [7.829, 9.378, 8.046], [1.133, 6.946, 8.087], [5.033, 14.051, 8.087], [2.431, 4.708, 8.165], [6.332, 11.813, 8.165], [4.202, 6.522, 8.469], [-0.003, 13.627, 8.469], [7.039, 1.767, 8.523], [2.834, 8.872, 8.523], [5.671, 4.117, 8.577], [1.466, 11.222, 8.577], [0.04, 5.583, 9.997], [3.926, 12.672, 10.001], [1.424, 3.25, 10.041], [5.324, 10.326, 10.049], [2.825, 0.927, 10.038], [6.761, 8.018, 10.051], [2.492, 6.234, 10.449], [6.347, 13.359, 10.431], [3.921, 3.832, 10.398], [7.798, 10.95, 10.375], [5.226, 1.573, 10.436], [1.072, 8.669, 10.368], [7.023, 3.406, 10.643], [2.82, 10.495, 10.673], [5.673, 5.74, 10.735], [1.451, 12.823, 10.739], [0.407, 0.95, 10.691], [4.294, 8.05, 10.782], [2.944, 2.509, 13.047], [6.803, 9.547, 12.226], [4.046, 0.113, 12.28], [0.067, 7.209, 12.257], [1.535, 4.816, 12.411], [5.388, 12.147, 12.588], [5.331, 3.288, 12.565], [1.084, 10.251, 12.552], [3.913, 5.596, 12.706], [-0.344, 12.475, 12.682], [6.352, 0.93, 12.986], [2.511, 7.877, 12.764], [1.399, 0.132, 12.824], [5.628, 7.294, 12.862], [0.332, 2.49, 12.753], [4.34, 9.68, 12.816], [7.356, 4.83, 12.953], [2.998, 11.911, 12.983], [9.512, 6.48, 14.892], [6.728, 5.788, 15.166], [12.293, 4.541, 15.049], [9.652, 9.269, 15.044], [6.858, 8.527, 14.824], [12.183, 7.429, 14.914], [9.583, 12.306, 15.0], [6.846, 11.212, 14.748], [12.187, 10.466, 15.298], [9.726, 15.204, 15.128], [7.149, 14.118, 14.996], [12.432, 13.245, 14.975], [9.648, 3.773, 15.047], [6.724, 17.072, 15.07], [12.357, 15.942, 15.071], [10.962, 5.611, 17.362], [8.302, 4.719, 17.438], [5.668, 3.707, 17.423], [10.92, 8.436, 17.396], [8.235, 7.533, 17.373], [5.532, 6.593, 17.422], [10.897, 11.318, 17.428], [8.207, 10.351, 17.342], [5.568, 9.399, 17.391], [10.944, 14.143, 17.42], [8.235, 13.186, 17.368], [5.566, 12.25, 17.374], [10.811, 16.979, 17.464], [8.144, 16.068, 17.444], [5.527, 15.054, 17.425], [9.664, 6.568, 19.788], [6.983, 5.621, 19.788], [12.407, 4.673, 19.788], [9.604, 9.41, 19.788], [6.922, 8.463, 19.788], [12.346, 7.515, 19.788], [9.543, 12.252, 19.788], [6.861, 11.305, 19.788], [12.285, 10.357, 19.788], [9.482, 15.094, 19.788], [6.8, 14.147, 19.788], [12.224, 13.199, 19.788], [9.725, 3.726, 19.788], [6.74, 16.989, 19.788], [12.163, 16.041, 19.788], [11.036, 5.621, 22.118], [8.354, 4.673, 22.118], [5.672, 3.726, 22.118], [10.975, 8.463, 22.118], [8.293, 7.515, 22.118], [5.612, 6.568, 22.118], [10.914, 11.305, 22.118], [8.232, 10.357, 22.118], [5.551, 9.41, 22.118], [10.853, 14.147, 22.118], [8.172, 13.199, 22.118], [5.49, 12.252, 22.118], [10.792, 16.989, 22.118], [8.111, 16.041, 22.118], [5.429, 15.094, 22.118]]}, "structure_relaxed_by_DFT": {"cell_angstrom": [[8.105, 0.0, 0.0], [-0.304, 14.21, 0.0], [0.0, 0.0, 27.618]], "elements": ["Si", "Si", "Ta", "Ta", "Si", "Si", "Ta", "Ta", "Si", "Si", "Si", "Si", "Si", "Si", "Ta", "Ta", "Si", "Si", "Si", "Si", "Ta", "Ta", "Si", "Si", "Ta", "Ta", "Si", "Si", "Si", "Si", "Si", "Si", "Ta", "Ta", "Si", "Si", "Si", "Si", "Ta", "Ta", "Si", "Si", "Ta", "Ta", "Si", "Si", "Si", "Si", "Si", "Si", "Ta", "Ta", "Si", "Si", "Si", "Si", "Ta", "Ta", "Si", "Si", "Ta", "Ta", "Si", "Si", "Si", "Si", "Si", "Si", "Ta", "Ta", "Si", "Si", "Nb", "Nb", "Nb", "Nb", "Nb", "Nb", "Nb", "Nb", "Nb", "Nb", "Nb", "Nb", "Nb", "Nb", "Nb", "Nb", "Nb", "Nb", "Nb", "Nb", "Nb", "Nb", "Nb", "Nb", "Nb", "Nb", "Nb", "Nb", "Nb", "Nb", "Nb", "Nb", "Nb", "Nb", "Nb", "Nb", "Nb", "Nb", "Nb", "Nb", "Nb", "Nb", "Nb", "Nb", "Nb", "Nb", "Nb", "Nb", "Nb", "Nb", "Nb", "Nb", "Nb", "Nb", "Nb", "Nb", "Nb", "Nb", "Nb", "Nb"], "positions_angstrom": [[6.675, 4.74, 5.5], [2.47, 11.846, 5.5], [0.03, 2.428, 5.718], [3.931, 9.533, 5.718], [1.453, 0.162, 5.658], [5.353, 7.267, 5.658], [1.06, 5.326, 5.982], [4.961, 12.43, 5.982], [3.996, 0.518, 5.812], [7.897, 7.623, 5.812], [2.499, 3.129, 5.872], [6.399, 10.234, 5.872], [5.675, 2.537, 6.167], [1.47, 9.642, 6.167], [4.274, 4.926, 6.389], [0.069, 12.031, 6.389], [7.098, 0.098, 6.205], [2.894, 7.203, 6.205], [1.434, 1.582, 7.733], [5.334, 8.687, 7.733], [6.715, 6.362, 7.795], [2.51, 13.466, 7.795], [-0.016, 4.035, 7.862], [3.884, 11.14, 7.862], [3.928, 2.273, 8.046], [7.829, 9.378, 8.046], [1.133, 6.946, 8.087], [5.033, 14.051, 8.087], [2.431, 4.708, 8.165], [6.332, 11.813, 8.165], [4.202, 6.522, 8.469], [-0.003, 13.627, 8.469], [7.039, 1.767, 8.523], [2.834, 8.872, 8.523], [5.671, 4.117, 8.577], [1.466, 11.222, 8.577], [0.045, 5.584, 9.99], [3.915, 12.668, 9.988], [1.44, 3.244, 10.067], [5.329, 10.348, 10.051], [2.828, 0.905, 10.044], [6.763, 8.023, 10.07], [2.497, 6.226, 10.456], [6.336, 13.344, 10.452], [3.945, 3.821, 10.417], [7.818, 10.933, 10.395], [5.24, 1.592, 10.436], [1.076, 8.672, 10.394], [7.028, 3.397, 10.646], [2.823, 10.487, 10.679], [5.685, 5.742, 10.754], [1.451, 12.822, 10.78], [0.386, 0.95, 10.719], [4.292, 8.062, 10.774], [2.916, 2.448, 12.834], [6.781, 9.544, 12.255], [4.112, 0.072, 12.228], [0.057, 7.21, 12.27], [1.527, 4.84, 12.43], [5.38, 12.066, 12.585], [5.347, 3.27, 12.582], [1.083, 10.253, 12.573], [3.9, 5.605, 12.704], [-0.354, 12.516, 12.699], [6.415, 0.861, 12.888], [2.486, 7.845, 12.782], [1.459, 0.172, 12.789], [5.63, 7.332, 12.875], [0.328, 2.517, 12.757], [4.306, 9.651, 12.826], [7.335, 4.843, 12.926], [3.0, 11.922, 12.978], [9.517, 6.464, 14.927], [6.739, 5.76, 15.163], [12.325, 4.567, 15.038], [9.66, 9.244, 15.042], [6.86, 8.519, 14.884], [12.185, 7.429, 14.941], [9.582, 12.29, 14.982], [6.882, 11.217, 14.776], [12.193, 10.5, 15.27], [9.718, 15.241, 15.075], [7.152, 14.129, 14.984], [12.459, 13.285, 14.96], [9.706, 3.77, 15.012], [6.728, 17.065, 15.06], [12.316, 15.976, 14.984], [10.983, 5.584, 17.334], [8.314, 4.707, 17.416], [5.684, 3.688, 17.378], [10.932, 8.424, 17.336], [8.243, 7.527, 17.351], [5.545, 6.583, 17.377], [10.91, 11.32, 17.372], [8.221, 10.366, 17.32], [5.564, 9.407, 17.359], [10.937, 14.17, 17.367], [8.25, 13.194, 17.322], [5.567, 12.261, 17.342], [10.814, 16.987, 17.417], [8.149, 16.058, 17.407], [5.52, 15.042, 17.39], [9.671, 6.566, 19.692], [6.99, 5.619, 19.692], [12.414, 4.671, 19.692], [9.61, 9.408, 19.692], [6.929, 8.461, 19.692], [12.353, 7.513, 19.692], [9.55, 12.25, 19.692], [6.868, 11.303, 19.692], [12.292, 10.356, 19.692], [9.489, 15.092, 19.692], [6.807, 14.145, 19.692], [12.231, 13.198, 19.692], [9.732, 3.724, 19.692], [6.746, 16.987, 19.692], [12.17, 16.04, 19.692], [11.042, 5.619, 22.023], [8.361, 4.672, 22.023], [5.68, 3.724, 22.023], [10.982, 8.461, 22.023], [8.3, 7.514, 22.023], [5.619, 6.566, 22.023], [10.921, 11.303, 22.023], [8.239, 10.356, 22.023], [5.558, 9.408, 22.023], [10.86, 14.145, 22.023], [8.178, 13.198, 22.023], [5.497, 12.25, 22.023], [10.799, 16.987, 22.023], [8.118, 16.04, 22.023], [5.436, 15.092, 22.023]]}, "notes_on_the_results": {"warnings": ["By PET-MAD's energies of known phases, these two would react, by 0.46 eV an atom. This is their contact before any new phase has grown."]}, "run_times": ["search of a film's placings with PET-MAD (132 atoms): 165 s on 16 vCPUs (AMD EPYC).", "r²SCAN+rVV10 relaxation of a slab, 5 runs (60 to 132 atoms): 50 to 468 s each on 16 vCPUs (AMD EPYC, Intel Xeon)."]}